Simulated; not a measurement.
{"formula": "Sr2CuAu3As4", "space_group": "P-4m2", "property": "plasma frequency and Fermi velocity", "method": {"name": "r²SCAN", "program": "The DFT code and BoltzTraP2 26.3.1", "known_error": "In our tests on 28 metals, its plasma frequencies missed the measured ones by 13% in the median and were mostly too high, most of all in the magnets Fe and FeSn, at 1.7 and 2.6 times the measured."}, "notes": ["BoltzTraP2 interpolated the bands from 252 irreducible k-points. The sums over the Fermi surface are at 300 K, without spin–orbit coupling. The plasma frequency is Drude's, unscreened. All electrons are taken to have one mean free path λ, which isn't calculated. Correlations that make electrons heavier are left out."], "values": {"plasma_frequency_eV": 4.03, "rms_fermi_velocity_1e5_m_per_s": 6.28, "resistivity_times_mean_free_path_1e-16_ohm_m2": 20.8, "lowest_plasma_frequency_eV": 2.51, "highest_plasma_frequency_eV": 4.6, "resistivity_times_mean_free_path_along_best_axis_1e-16_ohm_m2": 16.4, "resistivity_times_mean_free_path_along_worst_axis_1e-16_ohm_m2": 44.3}, "structure": {"cell": {"a": 4.432, "c": 10.885}, "sites": [["Sr", "2g", 0, 0.5, 0.2414], ["Cu", "1a", 0, 0, 0], ["Au", "1b", 0.5, 0.5, 0], ["Au", "2g", 0, 0.5, 0.6398], ["As", "1c", 0.5, 0.5, 0.5], ["As", "1d", 0, 0, 0.5], ["As", "2g", 0, 0.5, 0.8719]], "relaxed_in": "r²SCAN", "starting_structure": "a calculated one from the Alexandria database"}, "ground_state": {"method": "r²SCAN", "program": "dft", "energy_above_hull_meV_per_atom": 97, "magnetic_order": "none"}, "notes_on_the_results": {"notes": ["The plasma frequency is 4.60 eV in the ab plane and 2.51 along c, with a root mean square of 4.03. On their own k-mesh, these sums have 0.34 states per eV and atom at the Fermi level.", "The resistivity times λ is 16.4 × 10⁻¹⁶ Ω m² in the ab plane and 44.3 along c, with a harmonic mean of 20.8."]}, "run_times": {"this_property": ["r²SCAN single point with band energies (10 atoms, 200 k-points, bands at 50 k-points): 25 s on 4 vCPUs (AMD EPYC).", "r²SCAN single point with band energies, 4 runs (10 atoms, 200 k-points): from 17 s (bands at 105 k-points) to 51 s (bands at 320 k-points) on 16 vCPUs (Intel Xeon), summing to 2.5 min.", "BoltzTraP2, band interpolation and Boltzmann transport, 3 runs (10 atoms, 6 bands): from 5 s (50 irreducible k-points) to 5 s (252 irreducible k-points) on 4 vCPUs (AMD EPYC), summing to 15 s.", "Together these used 43 vCPU-minutes."]}}